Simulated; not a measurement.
{"formula": "CeMn4Al8", "space_group": "I4/mmm", "property": "altermagnetism and spin splitting", "method": {"name": "r²SCAN", "program": "dft", "known_error": "Its classing of a given order agreed with a second analysis for all 137 antiferromagnets in our tests, so it is as sure as the calculated order and structure."}, "notes": ["The remaining notes are on the crystal's structure and ground state.", "r²SCAN leaves the 4f electron of trivalent Ce at the Fermi level, which can make an insulator a metal. A partly filled 4f shell has several states in r²SCAN, and a calculation can end in one that is up to 0.1 eV per atom above the lowest.", "r²SCAN can give a metal moments that are too large, or that the real one lacks, and can choose the wrong order."], "structure": {"cell": {"a": 8.974, "c": 5.103}, "sites": [["Ce", "2a", 0, 0, 0], ["Mn", "8f", 0.25, 0.25, 0.25], ["Al", "8i", 0.3446, 0, 0], ["Al", "8j", 0.2768, 0.5, 0]], "relaxed_in": "r²SCAN", "starting_structure": "a calculated one from the Materials Project"}, "values": {"is_altermagnet": false, "largest_spin_moment_within_a_sphere_μB": 2.89}, "ground_state": {"method": "r²SCAN", "program": "dft", "energy_above_hull_meV_per_atom": 1, "magnetic_order": "antiferromagnetic"}, "notes_on_the_results": {"notes": ["In the calculated order, Mn spins are opposed in all of the Mn–Mn pairs at 2.55 Å. In the calculated order, Ce spins are parallel out to 5.10 Å, and opposed in all of the Ce–Ce pairs at 6.84 Å and in none at 8.97 Å. The real crystal's pattern can be another.", "It isn't an altermagnet, since a translation takes one spin's atoms to the other's, which makes the two spins' bands the same at every k-point. None of the orders that were searched is one."]}}